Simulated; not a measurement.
{"formula": "Cs2HfBrCl5", "space_group": "I4mm", "property": "effective masses", "method": {"name": "r²SCAN+rVV10 without spin–orbit coupling or phonons, as the bare bands' conductivity masses, averaged over each edge's carriers at 300 K", "program": "The DFT code and BoltzTraP2 26.3.1", "known_error": "In our tests against HSE06 with spin–orbit coupling, r²SCAN's mean masses were 8% off for the electrons of 12 semiconductors and 13% off for the holes of nine, which were mostly too light."}, "notes": ["A carrier's mass is the harmonic mean over directions.", "The distance to the next band is the least at one k-point, among the states within 0.1 eV of the edge.", "Spin–orbit coupling splits a degenerate valence top, and can make the holes' density-of-states mass lighter.", "Coordinates of k are in the reciprocal axes of the conventional cell.", "The remaining notes are on the crystal's structure and ground state.", "The gap of a halide in r²SCAN+rVV10 is typically 25 to 35% too narrow, by our tests.", "With spin–orbit coupling a gap in r²SCAN+rVV10 is usually too narrow, so it needn't be nearer the real one than the gap without."], "caution": "Some of these results are doubtful; see the notes after them.", "structure": {"cell": {"a": 7.37, "c": 10.311}, "sites": [["Cs", "4b", 0, 0.5, 0], ["Hf", "2a", 0, 0, 0.2485], ["Br", "2a", 0, 0, 0.503], ["Cl", "2a", 0, 0, 0.0112], ["Cl", "8c", 0.2354, 0.2354, 0.2506]], "relaxed_in": "r²SCAN+rVV10", "starting_structure": "a calculated one from the Alexandria database"}, "values": {"electron_mass_mₑ": 2.1, "electron_masses_by_direction_mₑ": {"in the ab plane": 2.7, "along c": 1.4}, "electron_density_of_states_mass_mₑ": 6.6, "effective_density_of_conduction_states_at_300_K_per_cm3": 4.3e+20, "conduction_bottom_at": "zone-boundary point k = (0.5, 0.5, 0)", "distance_to_the_next_conduction_band_eV": 0.0, "hole_mass_mₑ": 1.9, "hole_masses_by_direction_mₑ": {"in the ab plane": 2.6, "along c": 1.2}, "hole_density_of_states_mass_mₑ": 3.5, "effective_density_of_valence_states_at_300_K_per_cm3": 1.6e+20, "valence_top_at": "Γ", "distance_to_the_next_valence_band_eV": 0.0}, "ground_state": {"method": "r²SCAN+rVV10", "program": "dft", "energy_above_hull_meV_per_atom": 2, "magnetic_order": "none"}, "notes_on_the_results": {"notes": ["Two bands meet at the valence top, to within 5 meV.", "With spin–orbit coupling the conduction bottom is at Γ, so the electrons' masses may differ from these."]}, "run_times": {"this_property": ["r²SCAN+rVV10 single point with band energies, 3 runs (9 atoms, 45 k-points): from 8 s (bands at 1 k-point) to 11 s (bands at 27 k-points) on 4 vCPUs, summing to 28 s.", "r²SCAN+rVV10 single point with band energies, 4 runs (9 atoms, 45 k-points): from 17 s (bands at 147 k-points) to 54 s (bands at 320 k-points) on 16 vCPUs, summing to 2.2 min.", "BoltzTraP2, band interpolation and Boltzmann transport (9 atoms, 7 bands, 409 irreducible k-points): 12 s on 4 vCPUs (Intel Xeon).", "Together these used 38 vCPU-minutes."]}}